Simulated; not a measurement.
{"formula": "TlLuMnSe3", "space_group": "Cmcm", "property": "electric field gradients and quadrupole couplings", "method": {"name": "r²SCAN+rVV10", "program": "dft", "known_error": "In our tests on 74 crystals, none a known magnet or with a U, 83 quadrupole couplings lay typically 10% from the measured ones, but small ones can be far off, and in four salts with nearly degenerate d orbitals Fe's Mössbauer splittings were mostly 1.6 to 3 times too large."}, "notes": ["The gradients are for atoms at rest. Vzz is the tensor's principal value of largest size. A coupling is the size of eQVzz/h, for the isotope's tabulated quadrupole moment Q (Stone, IAEA, INDC(NDS)-0833, 2021). A site's number counts its element's sites in the structure's order.", "Spin–orbit coupling is left out, which can move the gradients at and beside Tl and Lu. In our tests it moved some heavy elements' by next to nothing, and Bi's in Bi₂Se₃ by over half.", "We haven't compared a gradient at Tl with measurement, so the known error doesn't cover it.", "The gradients are those of the magnetic state, whose order, uneven filling of the orbitals or slight distortion can give a site a gradient or an asymmetry that the structure's symmetry forbids. Where it makes a site's atoms differ, the largest is given. An NQR line leaves out the hyperfine field of that order, which would split it.", "The remaining notes are on the crystal's structure and ground state.", "Without a U, the gap in r²SCAN+rVV10 of a compound with moments on an open d shell can be several times too narrow.", "r²SCAN+rVV10 can choose the wrong magnetic order, or give one to a crystal that really has none."], "values": {"sites": {"Tl": {"Vzz_1e21_V_per_m2": 2.87, "asymmetry": 0.57}, "Lu": {"Vzz_1e21_V_per_m2": 8.7, "asymmetry": 0.24, "isotope": "175Lu", "quadrupole_coupling_size_MHz": 734, "highest_NQR_line_MHz": 156}, "Mn": {"Vzz_1e21_V_per_m2": -3.61, "asymmetry": 0.04, "Vzz_axis": "along c", "isotope": "55Mn", "quadrupole_coupling_size_MHz": 28.8, "highest_NQR_line_MHz": 8.65}, "Se1": {"Vzz_1e21_V_per_m2": -3.32, "asymmetry": 0.4}, "Se2": {"Vzz_1e21_V_per_m2": 5.21, "asymmetry": 0.11}}}, "structure": {"cell": {"a": 4.049, "b": 14.303, "c": 10.777}, "sites": [["Tl", "4c", 0, 0.2551, 0.25], ["Lu", "4a", 0, 0, 0], ["Mn", "4c", 0, 0.5456, 0.25], ["Se", "4c", 0, 0.939, 0.25], ["Se", "8f", 0, 0.3689, 0.5509]], "relaxed_in": "r²SCAN+rVV10", "starting_structure": "a calculated one from the Open Quantum Materials Database"}, "ground_state": {"method": "r²SCAN+rVV10", "program": "dft", "energy_above_hull_meV_per_atom": 31, "magnetic_order": "antiferromagnetic"}, "notes_on_the_results": {"notes": ["By Löwdin's projections, Mn's d orbitals hold 5.42 electrons, and dxy + dx²−y² − (dxz + dyz)/2 − dz² is −0.03, with z along the axis of Vzz. These counts move charge from anions to cations, so they compare only between sites with like neighbours, and to about 0.03 electron. A positive imbalance makes Vzz more positive, but uneven p orbitals, which aren't counted, often outweigh it."]}, "run_times": {"this_property": ["r²SCAN+rVV10 single point with electric field gradients (24 atoms, 72 k-points, spin-polarised): 86 s on 16 vCPUs (Intel Xeon).", "r²SCAN+rVV10 single point (24 atoms, 72 k-points, spin-polarised): 2.5 min on 16 vCPUs (Intel Xeon).", "Together these used 62 vCPU-minutes."]}}